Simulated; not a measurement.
{"formula": "Y4Pt3Ag", "space_group": "Pm", "property": "relaxed structure and formation energy", "method": {"name": "r²SCAN", "program": "our DFT code", "known_error": "On alloys and other crystals with few anions or none in our tests, it missed measured formation enthalpies by 0.05 eV per atom and volumes by 1.5% on average. Its competing phases and elements may have used one too. Put on one zero, their energies agreed within 0.13 meV per atom in nine of ten, but about one magnetic run in fifty ended in another state."}, "notes": ["A learned potential took the relaxation's first steps, and DFT finished it. No distortion of lower symmetry was looked for, except any that an order of spins or orbitals brings, so the crystal may be unstable against one.", "The values with spin–orbit coupling rest on a further run, with no atom moved. All the others leave it out. In our tests on six compounds, our DFT code and VASP differed by 0.01 eV per atom on average in the coupling's effect on the formation energy.", "The hull is built from a list of measured and predicted phases of these elements, in the same method. Most of those were relaxed by a learned potential and then loosely by DFT, which in a few left the potential's cell as it was.", "In our tests the cohesive energies of 22 transition metals missed by 0.4 eV per atom on average, and a compound carries its elements' errors in proportion.", "The states at the Fermi level are averaged over about 0.1 eV.", "A label such as Y1 counts that element's sites, in the structure's order.", "The formation energy is relative to hcp Y (ferromagnetic in r²SCAN, unlike the real metal; the moments lower that metal by about 40 meV per Y atom), fcc Pt and fcc Ag.", "Our list of phases has no other structure of this formula, so none was compared."], "values": {"formation_energy_eV_per_atom": -1.104, "energy_above_hull_meV_per_atom": 0, "cohesive_energy_eV_per_atom": 5.65, "band_gap_eV": 0.0, "states_at_fermi_level_per_eV_per_atom": 0.6, "unenhanced_sommerfeld_coefficient_mJ_per_K2_per_mol_of_atoms": 1.42, "density_g_per_cm3": 9.63, "volume_Å3_per_atom": 22.61, "magnetic_order": "none", "formation_energy_with_spin_orbit_eV_per_atom": -1.084, "band_gap_with_spin_orbit_eV": 0.0, "states_at_fermi_level_with_spin_orbit_per_eV_per_atom": 0.56, "dimensions_of_bonding": 3, "is_polar": true, "nearest_neighbours_Å": {"Y–Pt": 2.85, "Pt–Ag": 2.86}, "neighbours": {"Y1": "5 Pt at 2.85 to 3.04 Å, 2 Ag at 3.08 Å and 7 Y at 3.61 to 3.77 Å", "Y2": "5 Pt (3 at 2.95, 1 at 2.96 and 1 at 3.05 Å), 2 Ag at 3.06 Å and 3 Y (1 at 3.61 and 2 at 3.64 Å)", "Y3": "5 Pt (2 at 2.95 and 3 at 3.03 Å), 2 Ag at 2.99 and 3.01 Å and 6 Y at 3.66 to 3.79 Å", "Y4": "6 Pt at 2.90 to 3.04 Å, 1 Ag at 3.05 Å and 8 Y at 3.64 to 3.79 Å", "Pt1 and Pt3": "7 Y at 2.85 to 3.03 Å and 2 Pt at 2.95 Å", "Pt2": "2 Ag at 2.86 Å and 7 Y at 2.96 to 3.05 Å", "Ag": "2 Pt at 2.86 Å and 7 Y at 2.99 to 3.08 Å"}, "lowest_mixture_of_other_formulas": [{"formula": "YPt", "space_group": "Pnma", "share_of_atoms": 0.5, "formation_energy_eV_per_atom": -1.351, "structure_is_from": "the Materials Project"}, {"formula": "Y2PtAg", "space_group": "P2_1/m", "share_of_atoms": 0.5, "formation_energy_eV_per_atom": -0.851, "structure_is_by_analogy": true}], "energy_above_that_mixture_meV_per_atom": -3}, "structure": {"cell": {"a": 5.581, "b": 4.567, "c": 7.097, "beta": 90.29}, "sites": [["Y", "1a", 0, 0, 0], ["Y", "1a", 0.2267, 0, 0.524], ["Y", "1b", 0.5087, 0.5, 0.1377], ["Y", "1b", 0.7102, 0.5, 0.6482], ["Pt", "1a", 0.5138, 0, 0.8742], ["Pt", "1a", 0.7168, 0, 0.3655], ["Pt", "1b", 0.1992, 0.5, 0.7865], ["Ag", "1b", 0.0118, 0.5, 0.2918]], "relaxed_in": "r²SCAN", "before_relaxation": {"source": "a guess, made by putting other elements into another crystal's structure, and relaxing or resizing it with learned potentials", "space_group": "Pm", "cell": {"a": 5.622, "b": 4.539, "c": 7.105, "beta": 90.1}, "sites": [["Y", "1a", 0, 0, 0], ["Y", "1a", 0.2231, 0, 0.5242], ["Y", "1b", 0.5054, 0.5, 0.1367], ["Y", "1b", 0.7043, 0.5, 0.6485], ["Pt", "1a", 0.5143, 0, 0.8731], ["Pt", "1a", 0.709, 0, 0.3644], ["Pt", "1b", 0.1928, 0.5, 0.7869], ["Ag", "1b", 0.0085, 0.5, 0.2933]]}}, "notes_on_the_results": {"notes": ["The relaxed crystal is itself among the listed phases, one built by analogy with a form of Gd₄Pt₃Ag.", "No lower state came from starting with parallel or opposed spins."]}, "run_times": {"relaxation_and_ground_state": ["The learned potential PET-MAD, first guess at the structure, which DFT may not use (8 atoms): 14 s on 4 vCPUs (Intel Xeon).", "Our DFT code, r²SCAN single point, 12 runs (8 atoms): from 16 s (180 k-points, light settings) to 45 s (180 k-points, spin-polarised, light settings) on 4 vCPUs (AMD EPYC), summing to 7.0 min.", "Our DFT code, r²SCAN single point (8 atoms, 480 k-points): 16 s on 16 vCPUs (AMD EPYC).", "Our DFT code, r²SCAN relaxation (8 atoms, 200 k-points, 5 steps): 15 s on 16 vCPUs (AMD EPYC).", "Our DFT code, r²SCAN single point with band energies (8 atoms, 240 k-points, bands at 356 k-points): 22 s on 16 vCPUs (AMD EPYC).", "Our DFT code, r²SCAN single point with density of states (8 atoms, 96 k-points, 768-point k-mesh for the density of states): 11 s on 16 vCPUs (AMD EPYC).", "Our DFT code, r²SCAN+SOC single point with density of states (8 atoms, 96 k-points, 768-point k-mesh for the density of states): 36 s on 16 vCPUs (AMD EPYC).", "Together these used 56 vCPU-minutes."]}}